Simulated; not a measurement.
{"material": "amorphous Sc₀.₇Y₀.₃O₁.₅ on 4H-SiC", "family": "amorphous insulators on GaN and silicon carbide", "design": {"channel": "4H-SiC", "host": "Sc", "guest": "Y", "share": 0.3, "nitrogen": 0}, "what": "one periodic stack of amorphous Sc₀.₇Y₀.₃O₁.₅ and 4H-SiC(0001), with two interfaces", "formula": "Sc28Y12C120H24O72Si120", "method": "Quenched from the melt with the learned potential PET-MAD, and partly relaxed in r²SCAN with the channel's inner planes held. The barriers use this stack's line-up, HSE06 edges for the channel, and dielectric-dependent PBE0 edges for the vibrating glass. The channel is two mirrored halves, whose backs are capped with hydrogen and face each other across a gap.", "check_against_measurements": {"summary": "Barriers for holes were compared with 18 photoemission values from three groups, mostly of simple oxides on GaN. A change of insulator within one group's values was 0.63 eV off, against 1.03 eV for predicting no change, but among the metal oxides alone it was hardly better than predicting no change. Barriers for electrons failed the same check (1.6 eV off, no better than no change), and oxynitrides, the interface's own dipole and the other properties are unchecked.", "properties": {"barrier for holes": {"bar": "missed, with an error in a change of 0.63 eV, where 0.5 was allowed and predicting no change gives 1.03", "least_change_taken_as_resolved": "0.65 eV"}}, "failed": {"barrier for electrons": "an error in a change of 1.63 eV, against a bar of 0.50 and 1.60 for predicting no change"}}, "known_limit": "Against 12 measured cases on GaN and SiC, ten of this method's conduction edges were within about 0.8 eV, as often high as low. MgO's was about 3 eV too low, and that of an oxide of Al and Ti 1.5 eV too high. So a change in the barrier for electrons between insulators was no better than predicting none.", "caveats": ["By our own rule, a cell is partly crystallised if its cations' strongest Bragg peak is over half a perfect crystal's. Glassy ones have 0.15 to 0.4 of it, and some lie between.", "The hybrid's gaps of these glasses can miss those of real films by about 2 eV either way. Silica's is 9.9 eV against a measured 8.9 (Afanas'ev and Stesmans, 2000), and MgO's barriers on GaN are 2.3 eV for holes and 0.1 for electrons, against a measured 1.2 and 2.8 (Supardan and colleagues, 2019)."], "quench_ps": 13.8, "partly_crystallised": false, "strongest_bragg_peak_of_the_cations": 0.442, "barriers_ev": {"electrons": 0.383, "holes": 2.304}, "r2scan_gap_at_one_k_point_ev": 2.86, "largest_force_left_ev_angstrom": 0.074, "structure_from_learned_potential": {"lattice_angstrom": [[9.228, 5.328, 0.0], [-9.228, 5.328, 0.0], [0.0, 0.0, 43.967]], "sites_fractional": [["Si", 0.9959, 0.4954, 0.6226], ["Si", 0.1718, 0.8374, 0.6234], ["Si", 0.9972, 0.9958, 0.6247], ["Si", 0.1641, 0.3275, 0.6229], ["Si", 0.3266, 0.6594, 0.6246], ["Si", 0.3327, 0.1687, 0.6222], ["Si", 0.4984, 0.4998, 0.624], ["Si", 0.6639, 0.8294, 0.6249], ["Si", 0.5036, 0.0005, 0.6231], ["Si", 0.6621, 0.3329, 0.6218], ["Si", 0.8369, 0.6657, 0.6238], ["Si", 0.8312, 0.1687, 0.6247], ["C", 0.1639, 0.665, 0.6098], ["C", 0.3368, 0.0022, 0.6091], ["C", 0.1627, 0.1618, 0.6087], ["C", 0.3309, 0.497, 0.6094], ["C", 0.4966, 0.8282, 0.6102], ["C", 0.4981, 0.3351, 0.6081], ["C", 0.668, 0.666, 0.6102], ["C", 0.8302, 0.999, 0.611], ["C", 0.667, 0.1677, 0.6087], ["C", 0.8318, 0.4982, 0.6087], ["C", 0.0019, 0.833, 0.6094], ["C", 0.9985, 0.3309, 0.6092], ["Si", 0.1663, 0.6664, 0.5663], ["Si", 0.3339, 0.0004, 0.566], ["Si", 0.1656, 0.1655, 0.566], ["Si", 0.333, 0.4996, 0.5663], ["Si", 0.4994, 0.832, 0.5666], ["Si", 0.4995, 0.3339, 0.5657], ["Si", 0.6669, 0.6667, 0.5666], ["Si", 0.8327, 0.9999, 0.5669], ["Si", 0.6669, 0.1667, 0.5659], ["Si", 0.8332, 0.4999, 0.5658], ["Si", 0.0004, 0.8335, 0.5663], ["Si", 0.9995, 0.3326, 0.5661], ["C", 0.1667, 0.5, 0.5518], ["C", 0.3333, 0.8333, 0.5518], ["C", 0.1667, 1.0, 0.5518], ["C", 0.3333, 0.3333, 0.5518], ["C", 0.5, 0.6667, 0.5518], ["C", 0.5, 0.1667, 0.5518], ["C", 0.6667, 0.5, 0.5518], ["C", 0.8333, 0.8333, 0.5518], ["C", 0.6667, 1.0, 0.5518], ["C", 0.8333, 0.3333, 0.5518], ["C", 0.0, 0.6667, 0.5518], ["C", 0.0, 0.1667, 0.5518], ["Si", 0.1667, 0.5, 0.5088], ["Si", 0.3333, 0.8333, 0.5088], ["Si", 0.1667, 1.0, 0.5088], ["Si", 0.3333, 0.3333, 0.5088], ["Si", 0.5, 0.6667, 0.5088], ["Si", 0.5, 0.1667, 0.5088], ["Si", 0.6667, 0.5, 0.5088], ["Si", 0.8333, 0.8333, 0.5088], ["Si", 0.6667, 1.0, 0.5088], ["Si", 0.8333, 0.3333, 0.5088], ["Si", 0.0, 0.6667, 0.5088], ["Si", 0.0, 0.1667, 0.5088], ["C", 0.1667, 0.6667, 0.4944], ["C", 0.3333, 0.0, 0.4944], ["C", 0.1667, 0.1667, 0.4944], ["C", 0.3333, 0.5, 0.4944], ["C", 0.5, 0.8333, 0.4944], ["C", 0.5, 0.3333, 0.4944], ["C", 0.6667, 0.6667, 0.4944], ["C", 0.8333, 0.0, 0.4944], ["C", 0.6667, 0.1667, 0.4944], ["C", 0.8333, 0.5, 0.4944], ["C", 0.0, 0.8333, 0.4944], ["C", 0.0, 0.3333, 0.4944], ["Si", 0.1667, 0.6667, 0.4515], ["Si", 0.3333, 0.0, 0.4515], ["Si", 0.1667, 0.1667, 0.4515], ["Si", 0.3333, 0.5, 0.4515], ["Si", 0.5, 0.8333, 0.4515], ["Si", 0.5, 0.3333, 0.4515], ["Si", 0.6667, 0.6667, 0.4515], ["Si", 0.8333, 0.0, 0.4515], ["Si", 0.6667, 0.1667, 0.4515], ["Si", 0.8333, 0.5, 0.4515], ["Si", 0.0, 0.8333, 0.4515], ["Si", 0.0, 0.3333, 0.4515], ["C", 1.0, 0.5, 0.4373], ["C", 0.1667, 0.8333, 0.4373], ["C", 0.0, 0.0, 0.4373], ["C", 0.1667, 0.3333, 0.4373], ["C", 0.3333, 0.6667, 0.4373], ["C", 0.3333, 0.1667, 0.4373], ["C", 0.5, 0.5, 0.4373], ["C", 0.6667, 0.8333, 0.4373], ["C", 0.5, 1.0, 0.4373], ["C", 0.6667, 0.3333, 0.4373], ["C", 0.8333, 0.6667, 0.4373], ["C", 0.8333, 0.1667, 0.4373], ["Si", 1.0, 0.5, 0.3942], ["Si", 0.1667, 0.8333, 0.3942], ["Si", 0.0, 0.0, 0.3942], ["Si", 0.1667, 0.3333, 0.3942], ["Si", 0.3333, 0.6667, 0.3942], ["Si", 0.3333, 0.1667, 0.3942], ["Si", 0.5, 0.5, 0.3942], ["Si", 0.6667, 0.8333, 0.3942], ["Si", 0.5, 1.0, 0.3942], ["Si", 0.6667, 0.3333, 0.3942], ["Si", 0.8333, 0.6667, 0.3942], ["Si", 0.8333, 0.1667, 0.3942], ["C", 0.1667, 0.6667, 0.3799], ["C", 0.3333, 0.0, 0.3799], ["C", 0.1667, 0.1667, 0.3799], ["C", 0.3333, 0.5, 0.3799], ["C", 0.5, 0.8333, 0.3799], ["C", 0.5, 0.3333, 0.3799], ["C", 0.6667, 0.6667, 0.3799], ["C", 0.8333, 0.0, 0.3799], ["C", 0.6667, 0.1667, 0.3799], ["C", 0.8333, 0.5, 0.3799], ["C", 0.0, 0.8333, 0.3799], ["C", 0.0, 0.3333, 0.3799], ["H", 0.1667, 0.6667, 0.3555], ["H", 0.3333, 0.0, 0.3555], ["H", 0.1667, 0.1667, 0.3555], ["H", 0.3333, 0.5, 0.3555], ["H", 0.5, 0.8333, 0.3555], ["H", 0.5, 0.3333, 0.3555], ["H", 0.6667, 0.6667, 0.3555], ["H", 0.8333, 0.0, 0.3555], ["H", 0.6667, 0.1667, 0.3555], ["H", 0.8333, 0.5, 0.3555], ["H", 0.0, 0.8333, 0.3555], ["H", 0.0, 0.3333, 0.3555], ["Si", 0.007, 0.5089, 0.0013], ["Si", 0.1697, 0.8396, 0.0008], ["Si", 0.9991, 0.0038, 0.9988], ["Si", 0.1666, 0.334, 0.9995], ["Si", 0.3331, 0.6701, 0.0005], ["Si", 0.3363, 0.1702, 0.9978], ["Si", 0.4971, 0.503, 0.9987], ["Si", 0.666, 0.8375, 0.9992], ["Si", 0.5022, 0.0062, 1.0], ["Si", 0.6732, 0.3421, 0.9989], ["Si", 0.8396, 0.6733, 0.9995], ["Si", 0.8355, 0.1746, 0.9984], ["C", 0.1713, 0.674, 0.0154], ["C", 0.3373, 0.0069, 0.0141], ["C", 0.1686, 0.1682, 0.013], ["C", 0.3321, 0.5019, 0.014], ["C", 0.501, 0.8378, 0.0137], ["C", 0.502, 0.3376, 0.0124], ["C", 0.6669, 0.6699, 0.0128], ["C", 0.8328, 0.0046, 0.013], ["C", 0.6692, 0.1727, 0.0135], ["C", 0.8367, 0.5055, 0.0143], ["C", 0.002, 0.8398, 0.0143], ["C", 0.0019, 0.3363, 0.0139], ["Si", 0.1676, 0.6679, 0.0577], ["Si", 0.3342, 0.0017, 0.0571], ["Si", 0.1672, 0.1666, 0.0567], ["Si", 0.3329, 0.5, 0.0571], ["Si", 0.5002, 0.8342, 0.0571], ["Si", 0.5003, 0.334, 0.0565], ["Si", 0.6666, 0.6672, 0.0566], ["Si", 0.8332, 0.0008, 0.0567], ["Si", 0.6673, 0.1679, 0.0569], ["Si", 0.8335, 0.5008, 0.0572], ["Si", 0.0001, 0.8346, 0.0571], ["Si", 0.0001, 0.3333, 0.057], ["C", 0.1667, 0.5, 0.0715], ["C", 0.3333, 0.8333, 0.0715], ["C", 0.1667, 1.0, 0.0715], ["C", 0.3333, 0.3333, 0.0715], ["C", 0.5, 0.6667, 0.0715], ["C", 0.5, 0.1667, 0.0715], ["C", 0.6667, 0.5, 0.0715], ["C", 0.8333, 0.8333, 0.0715], ["C", 0.6667, 1.0, 0.0715], ["C", 0.8333, 0.3333, 0.0715], ["C", 0.0, 0.6667, 0.0715], ["C", 0.0, 0.1667, 0.0715], ["Si", 0.1667, 0.5, 0.1145], ["Si", 0.3333, 0.8333, 0.1145], ["Si", 0.1667, 1.0, 0.1145], ["Si", 0.3333, 0.3333, 0.1145], ["Si", 0.5, 0.6667, 0.1145], ["Si", 0.5, 0.1667, 0.1145], ["Si", 0.6667, 0.5, 0.1145], ["Si", 0.8333, 0.8333, 0.1145], ["Si", 0.6667, 1.0, 0.1145], ["Si", 0.8333, 0.3333, 0.1145], ["Si", 0.0, 0.6667, 0.1145], ["Si", 0.0, 0.1667, 0.1145], ["C", 0.1667, 0.6667, 0.1289], ["C", 0.3333, 0.0, 0.1289], ["C", 0.1667, 0.1667, 0.1289], ["C", 0.3333, 0.5, 0.1289], ["C", 0.5, 0.8333, 0.1289], ["C", 0.5, 0.3333, 0.1289], ["C", 0.6667, 0.6667, 0.1289], ["C", 0.8333, 0.0, 0.1289], ["C", 0.6667, 0.1667, 0.1289], ["C", 0.8333, 0.5, 0.1289], ["C", 0.0, 0.8333, 0.1289], ["C", 0.0, 0.3333, 0.1289], ["Si", 0.1667, 0.6667, 0.1718], ["Si", 0.3333, 0.0, 0.1718], ["Si", 0.1667, 0.1667, 0.1718], ["Si", 0.3333, 0.5, 0.1718], ["Si", 0.5, 0.8333, 0.1718], ["Si", 0.5, 0.3333, 0.1718], ["Si", 0.6667, 0.6667, 0.1718], ["Si", 0.8333, 0.0, 0.1718], ["Si", 0.6667, 0.1667, 0.1718], ["Si", 0.8333, 0.5, 0.1718], ["Si", 0.0, 0.8333, 0.1718], ["Si", 0.0, 0.3333, 0.1718], ["C", 1.0, 0.5, 0.186], ["C", 0.1667, 0.8333, 0.186], ["C", 0.0, 0.0, 0.186], ["C", 0.1667, 0.3333, 0.186], ["C", 0.3333, 0.6667, 0.186], ["C", 0.3333, 0.1667, 0.186], ["C", 0.5, 0.5, 0.186], ["C", 0.6667, 0.8333, 0.186], ["C", 0.5, 1.0, 0.186], ["C", 0.6667, 0.3333, 0.186], ["C", 0.8333, 0.6667, 0.186], ["C", 0.8333, 0.1667, 0.186], ["Si", 1.0, 0.5, 0.2291], ["Si", 0.1667, 0.8333, 0.2291], ["Si", 0.0, 0.0, 0.2291], ["Si", 0.1667, 0.3333, 0.2291], ["Si", 0.3333, 0.6667, 0.2291], ["Si", 0.3333, 0.1667, 0.2291], ["Si", 0.5, 0.5, 0.2291], ["Si", 0.6667, 0.8333, 0.2291], ["Si", 0.5, 1.0, 0.2291], ["Si", 0.6667, 0.3333, 0.2291], ["Si", 0.8333, 0.6667, 0.2291], ["Si", 0.8333, 0.1667, 0.2291], ["C", 0.1667, 0.6667, 0.2434], ["C", 0.3333, 0.0, 0.2434], ["C", 0.1667, 0.1667, 0.2434], ["C", 0.3333, 0.5, 0.2434], ["C", 0.5, 0.8333, 0.2434], ["C", 0.5, 0.3333, 0.2434], ["C", 0.6667, 0.6667, 0.2434], ["C", 0.8333, 0.0, 0.2434], ["C", 0.6667, 0.1667, 0.2434], ["C", 0.8333, 0.5, 0.2434], ["C", 0.0, 0.8333, 0.2434], ["C", 0.0, 0.3333, 0.2434], ["H", 0.1667, 0.6667, 0.2677], ["H", 0.3333, 0.0, 0.2677], ["H", 0.1667, 0.1667, 0.2677], ["H", 0.3333, 0.5, 0.2677], ["H", 0.5, 0.8333, 0.2677], ["H", 0.5, 0.3333, 0.2677], ["H", 0.6667, 0.6667, 0.2677], ["H", 0.8333, 0.0, 0.2677], ["H", 0.6667, 0.1667, 0.2677], ["H", 0.8333, 0.5, 0.2677], ["H", 0.0, 0.8333, 0.2677], ["H", 0.0, 0.3333, 0.2677], ["Y", 0.9172, 0.4058, 0.9276], ["Y", 0.6334, 0.3536, 0.814], ["O", 0.6524, 0.3371, 0.6591], ["O", 0.4198, 0.9652, 0.7627], ["Sc", 0.4607, 0.4682, 0.871], ["O", 0.4966, 0.5024, 0.6615], ["O", 0.3906, 0.4871, 0.7822], ["O", 0.751, 0.3251, 0.7735], ["Sc", 0.8188, 0.0167, 0.9338], ["Sc", 0.3671, 0.9307, 0.6926], ["Sc", 0.8331, 0.5999, 0.872], ["O", 0.4552, 0.2569, 0.7779], ["Y", 0.8156, 0.791, 0.6976], ["Sc", 0.1203, 0.3215, 0.8752], ["Sc", 0.5396, 0.1784, 0.7466], ["O", 0.6379, 0.5131, 0.8934], ["O", 0.0524, 0.2513, 0.726], ["O", 0.9005, 0.794, 0.849], ["Y", 0.164, 0.1481, 0.693], ["O", 0.0988, 0.991, 0.7276], ["O", 0.3346, 0.1832, 0.659], ["O", 0.6604, 0.8411, 0.9606], ["O", 0.7201, 0.2732, 0.8988], ["O", 0.8346, 0.4894, 0.8373], ["Sc", 0.8711, 0.2524, 0.7533], ["O", 0.5801, 0.6517, 0.8427], ["O", 0.4627, 0.6639, 0.9054], ["O", 0.9817, 0.1499, 0.9041], ["O", 0.4396, 0.8016, 0.8503], ["O", 0.5049, 0.0102, 0.9618], ["O", 0.6829, 0.3454, 0.9611], ["O", 0.3005, 0.5657, 0.7269], ["Sc", 0.7392, 0.1553, 0.8656], ["O", 0.4984, 0.8469, 0.71], ["O", 0.6958, 0.5661, 0.7816], ["O", 0.7866, 0.9833, 0.846], ["O", 0.8215, 0.1802, 0.6624], ["O", 0.4846, 0.5065, 0.9611], ["O", 0.1712, 0.3269, 0.9617], ["Sc", 0.5263, 0.4742, 0.7515], ["O", 0.8225, 0.9725, 0.7187], ["Y", 0.1557, 0.8687, 0.7576], ["Sc", 0.8414, 0.54, 0.756], ["Sc", 0.3975, 0.7624, 0.7524], ["O", 0.9457, 0.453, 0.7201], ["O", 0.8375, 0.0794, 0.7793], ["O", 0.9225, 0.7064, 0.7271], ["Y", 0.1286, 0.4417, 0.6941], ["O", 0.5202, 0.0027, 0.66], ["O", 0.9841, 0.4829, 0.6606], ["Y", 0.6785, 0.6515, 0.9341], ["Y", 0.5385, 0.1872, 0.9309], ["O", 0.2458, 0.9773, 0.8097], ["O", 0.4131, 0.12, 0.7096], ["Sc", 0.1099, 0.8058, 0.9239], ["O", 0.2944, 0.3392, 0.9029], ["O", 0.252, 0.4988, 0.8479], ["O", 0.0404, 0.3646, 0.7837], ["Sc", 0.0521, 0.8068, 0.8212], ["Y", 0.0441, 0.5135, 0.8183], ["Sc", 0.4686, 0.6494, 0.6926], ["Sc", 0.9657, 0.9788, 0.875], ["O", 0.0239, 0.5225, 0.9652], ["O", 0.2192, 0.7759, 0.7212], ["O", 0.1392, 0.1877, 0.7827], ["O", 0.4391, 0.3271, 0.8398], ["O", 0.6089, 0.6412, 0.7204], ["O", 0.8547, 0.6677, 0.661], ["Sc", 0.1656, 0.1536, 0.9332], ["O", 0.3529, 0.3472, 0.719], ["O", 0.9506, 0.6153, 0.9072], ["O", 0.1752, 0.8488, 0.9645], ["O", 0.1376, 0.4813, 0.9049], ["O", 0.7054, 0.1641, 0.72], ["O", 0.1557, 0.3144, 0.66], ["Sc", 0.4022, 0.6264, 0.8149], ["O", 0.8361, 0.1821, 0.9605], ["O", 0.1195, 0.984, 0.9046], ["O", 0.993, 0.9858, 0.6619], ["Sc", 0.9726, 0.1714, 0.8141], ["O", 0.5513, 0.8014, 0.7881], ["Sc", 0.4927, 0.3348, 0.6889], ["O", 0.9598, 0.8891, 0.7864], ["Sc", 0.2829, 0.1856, 0.8115], ["O", 0.6356, 0.9845, 0.9042], ["O", 0.605, 0.1426, 0.8335], ["O", 0.3013, 0.8244, 0.9093], ["Sc", 0.2603, 0.6759, 0.8765], ["O", 0.309, 0.6382, 0.6621], ["Sc", 0.6898, 0.0026, 0.6922], ["Y", 0.0334, 0.6728, 0.6907], ["O", 0.648, 0.3929, 0.7224], ["O", 0.3395, 0.1712, 0.9593], ["Sc", 0.9708, 0.0332, 0.7538], ["O", 0.659, 0.8208, 0.6631], ["O", 0.2727, 0.6867, 0.7926], ["O", 0.0089, 0.6617, 0.7861], ["O", 0.9457, 0.2931, 0.8474], ["Sc", 0.3028, 0.4964, 0.9347], ["Sc", 0.6187, 0.8206, 0.8736], ["Sc", 0.4657, 0.838, 0.9341], ["O", 0.3395, 0.6696, 0.9628], ["Sc", 0.7824, 0.3285, 0.6904], ["O", 0.7905, 0.8453, 0.9032], ["Sc", 0.2107, 0.3782, 0.7584], ["Y", 0.4398, 0.9384, 0.8128], ["O", 0.1248, 0.7044, 0.8495], ["Y", 0.7419, 0.7957, 0.806], ["O", 0.9918, 0.016, 0.961], ["O", 0.1915, 0.8472, 0.6608], ["O", 0.1078, 0.1488, 0.845], ["O", 0.8478, 0.6816, 0.9628]]}, "structure_after_r2scan": {"lattice_angstrom": [[9.228, 5.328, 0.0], [-9.228, 5.328, 0.0], [0.0, 0.0, 43.967]], "sites_fractional": [["Si", 0.9955, 0.4937, 0.6228], ["Si", 0.1709, 0.8355, 0.6233], ["Si", 0.9955, 0.9931, 0.6245], ["Si", 0.164, 0.3269, 0.6233], ["Si", 0.3265, 0.6584, 0.6248], ["Si", 0.3315, 0.1656, 0.623], ["Si", 0.4976, 0.4967, 0.6245], ["Si", 0.6632, 0.8269, 0.6247], ["Si", 0.5037, 0.9986, 0.6231], ["Si", 0.6614, 0.3305, 0.6223], ["Si", 0.8363, 0.6635, 0.6236], ["Si", 0.831, 0.167, 0.6246], ["C", 0.1635, 0.6635, 0.6099], ["C", 0.3365, 0.0005, 0.6093], ["C", 0.1624, 0.1607, 0.6092], ["C", 0.331, 0.4959, 0.6097], ["C", 0.4963, 0.8266, 0.6102], ["C", 0.4971, 0.3321, 0.6088], ["C", 0.6671, 0.6634, 0.6103], ["C", 0.8293, 0.9973, 0.6109], ["C", 0.6666, 0.1662, 0.6088], ["C", 0.8309, 0.4959, 0.6089], ["C", 0.0012, 0.8312, 0.6093], ["C", 0.9987, 0.3297, 0.6093], ["Si", 0.1661, 0.666, 0.5664], ["Si", 0.334, 0.0003, 0.5662], ["Si", 0.1656, 0.1653, 0.5662], ["Si", 0.3331, 0.4994, 0.5665], ["Si", 0.4991, 0.8316, 0.5666], ["Si", 0.4993, 0.3333, 0.566], ["Si", 0.6667, 0.6661, 0.5666], ["Si", 0.8324, 0.9996, 0.5669], ["Si", 0.6668, 0.1666, 0.566], ["Si", 0.8329, 0.4994, 0.566], ["Si", 0.0004, 0.8331, 0.5663], ["Si", 0.9995, 0.3324, 0.5662], ["C", 0.1667, 0.5, 0.5518], ["C", 0.3333, 0.8333, 0.5518], ["C", 0.1667, 1.0, 0.5518], ["C", 0.3333, 0.3333, 0.5518], ["C", 0.5, 0.6667, 0.5518], ["C", 0.5, 0.1667, 0.5518], ["C", 0.6667, 0.5, 0.5518], ["C", 0.8333, 0.8333, 0.5518], ["C", 0.6667, 1.0, 0.5518], ["C", 0.8333, 0.3333, 0.5518], ["C", 0.0, 0.6667, 0.5518], ["C", 0.0, 0.1667, 0.5518], ["Si", 0.1667, 0.5, 0.5088], ["Si", 0.3333, 0.8333, 0.5088], ["Si", 0.1667, 1.0, 0.5088], ["Si", 0.3333, 0.3333, 0.5088], ["Si", 0.5, 0.6667, 0.5088], ["Si", 0.5, 0.1667, 0.5088], ["Si", 0.6667, 0.5, 0.5088], ["Si", 0.8333, 0.8333, 0.5088], ["Si", 0.6667, 1.0, 0.5088], ["Si", 0.8333, 0.3333, 0.5088], ["Si", 0.0, 0.6667, 0.5088], ["Si", 0.0, 0.1667, 0.5088], ["C", 0.1667, 0.6667, 0.4944], ["C", 0.3333, 0.0, 0.4944], ["C", 0.1667, 0.1667, 0.4944], ["C", 0.3333, 0.5, 0.4944], ["C", 0.5, 0.8333, 0.4944], ["C", 0.5, 0.3333, 0.4944], ["C", 0.6667, 0.6667, 0.4944], ["C", 0.8333, 0.0, 0.4944], ["C", 0.6667, 0.1667, 0.4944], ["C", 0.8333, 0.5, 0.4944], ["C", 0.0, 0.8333, 0.4944], ["C", 0.0, 0.3333, 0.4944], ["Si", 0.1667, 0.6667, 0.4515], ["Si", 0.3333, 0.0, 0.4515], ["Si", 0.1667, 0.1667, 0.4515], ["Si", 0.3333, 0.5, 0.4515], ["Si", 0.5, 0.8333, 0.4515], ["Si", 0.5, 0.3333, 0.4515], ["Si", 0.6667, 0.6667, 0.4515], ["Si", 0.8333, 0.0, 0.4515], ["Si", 0.6667, 0.1667, 0.4515], ["Si", 0.8333, 0.5, 0.4515], ["Si", 0.0, 0.8333, 0.4515], ["Si", 0.0, 0.3333, 0.4515], ["C", 1.0, 0.5, 0.4373], ["C", 0.1667, 0.8333, 0.4373], ["C", 0.0, 0.0, 0.4373], ["C", 0.1667, 0.3333, 0.4373], ["C", 0.3333, 0.6667, 0.4373], ["C", 0.3333, 0.1667, 0.4373], ["C", 0.5, 0.5, 0.4373], ["C", 0.6667, 0.8333, 0.4373], ["C", 0.5, 1.0, 0.4373], ["C", 0.6667, 0.3333, 0.4373], ["C", 0.8333, 0.6667, 0.4373], ["C", 0.8333, 0.1667, 0.4373], ["Si", 1.0, 0.5, 0.3942], ["Si", 0.1667, 0.8333, 0.3942], ["Si", 0.0, 0.0, 0.3942], ["Si", 0.1667, 0.3333, 0.3942], ["Si", 0.3333, 0.6667, 0.3942], ["Si", 0.3333, 0.1667, 0.3942], ["Si", 0.5, 0.5, 0.3942], ["Si", 0.6667, 0.8333, 0.3942], ["Si", 0.5, 1.0, 0.3942], ["Si", 0.6667, 0.3333, 0.3942], ["Si", 0.8333, 0.6667, 0.3942], ["Si", 0.8333, 0.1667, 0.3942], ["C", 0.1667, 0.6667, 0.3799], ["C", 0.3333, 0.0, 0.3799], ["C", 0.1667, 0.1667, 0.3799], ["C", 0.3333, 0.5, 0.3799], ["C", 0.5, 0.8333, 0.3799], ["C", 0.5, 0.3333, 0.3799], ["C", 0.6667, 0.6667, 0.3799], ["C", 0.8333, 0.0, 0.3799], ["C", 0.6667, 0.1667, 0.3799], ["C", 0.8333, 0.5, 0.3799], ["C", 0.0, 0.8333, 0.3799], ["C", 0.0, 0.3333, 0.3799], ["H", 0.1667, 0.6667, 0.3555], ["H", 0.3333, 0.0, 0.3555], ["H", 0.1667, 0.1667, 0.3555], ["H", 0.3333, 0.5, 0.3555], ["H", 0.5, 0.8333, 0.3555], ["H", 0.5, 0.3333, 0.3555], ["H", 0.6667, 0.6667, 0.3555], ["H", 0.8333, 0.0, 0.3555], ["H", 0.6667, 0.1667, 0.3555], ["H", 0.8333, 0.5, 0.3555], ["H", 0.0, 0.8333, 0.3555], ["H", 0.0, 0.3333, 0.3555], ["Si", 0.0052, 0.5065, 0.0008], ["Si", 0.1687, 0.8376, 0.0005], ["Si", 0.9985, 0.0017, 0.9992], ["Si", 0.1655, 0.3323, 0.9997], ["Si", 0.3324, 0.6682, 0.0003], ["Si", 0.3356, 0.1685, 0.9984], ["Si", 0.4962, 0.5006, 0.9993], ["Si", 0.6657, 0.8352, 0.9993], ["Si", 0.5014, 0.0046, 0.9995], ["Si", 0.6724, 0.3402, 0.9994], ["Si", 0.8391, 0.6707, 0.9998], ["Si", 0.8348, 0.1721, 0.9984], ["C", 0.17, 0.6718, 0.015], ["C", 0.3364, 0.0046, 0.014], ["C", 0.1679, 0.1669, 0.0133], ["C", 0.3314, 0.5005, 0.0142], ["C", 0.5005, 0.8364, 0.0135], ["C", 0.5016, 0.336, 0.0129], ["C", 0.6666, 0.668, 0.013], ["C", 0.8322, 0.0026, 0.0131], ["C", 0.6684, 0.1706, 0.0134], ["C", 0.8363, 0.5036, 0.0145], ["C", 0.0016, 0.8379, 0.0143], ["C", 0.001, 0.335, 0.0138], ["Si", 0.1674, 0.6676, 0.0575], ["Si", 0.3341, 0.0011, 0.057], ["Si", 0.1669, 0.1662, 0.0568], ["Si", 0.3326, 0.4998, 0.0571], ["Si", 0.5, 0.834, 0.057], ["Si", 0.5001, 0.3335, 0.0566], ["Si", 0.6665, 0.6668, 0.0566], ["Si", 0.833, 0.0004, 0.0567], ["Si", 0.6671, 0.1674, 0.0568], ["Si", 0.8336, 0.5004, 0.0572], ["Si", 0.0002, 0.8342, 0.0571], ["Si", 0.9999, 0.3332, 0.0569], ["C", 0.1667, 0.5, 0.0715], ["C", 0.3333, 0.8333, 0.0715], ["C", 0.1667, 1.0, 0.0715], ["C", 0.3333, 0.3333, 0.0715], ["C", 0.5, 0.6667, 0.0715], ["C", 0.5, 0.1667, 0.0715], ["C", 0.6667, 0.5, 0.0715], ["C", 0.8333, 0.8333, 0.0715], ["C", 0.6667, 1.0, 0.0715], ["C", 0.8333, 0.3333, 0.0715], ["C", 0.0, 0.6667, 0.0715], ["C", 0.0, 0.1667, 0.0715], ["Si", 0.1667, 0.5, 0.1145], ["Si", 0.3333, 0.8333, 0.1145], ["Si", 0.1667, 1.0, 0.1145], ["Si", 0.3333, 0.3333, 0.1145], ["Si", 0.5, 0.6667, 0.1145], ["Si", 0.5, 0.1667, 0.1145], ["Si", 0.6667, 0.5, 0.1145], ["Si", 0.8333, 0.8333, 0.1145], ["Si", 0.6667, 1.0, 0.1145], ["Si", 0.8333, 0.3333, 0.1145], ["Si", 0.0, 0.6667, 0.1145], ["Si", 0.0, 0.1667, 0.1145], ["C", 0.1667, 0.6667, 0.1289], ["C", 0.3333, 0.0, 0.1289], ["C", 0.1667, 0.1667, 0.1289], ["C", 0.3333, 0.5, 0.1289], ["C", 0.5, 0.8333, 0.1289], ["C", 0.5, 0.3333, 0.1289], ["C", 0.6667, 0.6667, 0.1289], ["C", 0.8333, 0.0, 0.1289], ["C", 0.6667, 0.1667, 0.1289], ["C", 0.8333, 0.5, 0.1289], ["C", 0.0, 0.8333, 0.1289], ["C", 0.0, 0.3333, 0.1289], ["Si", 0.1667, 0.6667, 0.1718], ["Si", 0.3333, 0.0, 0.1718], ["Si", 0.1667, 0.1667, 0.1718], ["Si", 0.3333, 0.5, 0.1718], ["Si", 0.5, 0.8333, 0.1718], ["Si", 0.5, 0.3333, 0.1718], ["Si", 0.6667, 0.6667, 0.1718], ["Si", 0.8333, 0.0, 0.1718], ["Si", 0.6667, 0.1667, 0.1718], ["Si", 0.8333, 0.5, 0.1718], ["Si", 0.0, 0.8333, 0.1718], ["Si", 0.0, 0.3333, 0.1718], ["C", 1.0, 0.5, 0.186], ["C", 0.1667, 0.8333, 0.186], ["C", 0.0, 0.0, 0.186], ["C", 0.1667, 0.3333, 0.186], ["C", 0.3333, 0.6667, 0.186], ["C", 0.3333, 0.1667, 0.186], ["C", 0.5, 0.5, 0.186], ["C", 0.6667, 0.8333, 0.186], ["C", 0.5, 1.0, 0.186], ["C", 0.6667, 0.3333, 0.186], ["C", 0.8333, 0.6667, 0.186], ["C", 0.8333, 0.1667, 0.186], ["Si", 1.0, 0.5, 0.2291], ["Si", 0.1667, 0.8333, 0.2291], ["Si", 0.0, 0.0, 0.2291], ["Si", 0.1667, 0.3333, 0.2291], ["Si", 0.3333, 0.6667, 0.2291], ["Si", 0.3333, 0.1667, 0.2291], ["Si", 0.5, 0.5, 0.2291], ["Si", 0.6667, 0.8333, 0.2291], ["Si", 0.5, 1.0, 0.2291], ["Si", 0.6667, 0.3333, 0.2291], ["Si", 0.8333, 0.6667, 0.2291], ["Si", 0.8333, 0.1667, 0.2291], ["C", 0.1667, 0.6667, 0.2434], ["C", 0.3333, 0.0, 0.2434], ["C", 0.1667, 0.1667, 0.2434], ["C", 0.3333, 0.5, 0.2434], ["C", 0.5, 0.8333, 0.2434], ["C", 0.5, 0.3333, 0.2434], ["C", 0.6667, 0.6667, 0.2434], ["C", 0.8333, 0.0, 0.2434], ["C", 0.6667, 0.1667, 0.2434], ["C", 0.8333, 0.5, 0.2434], ["C", 0.0, 0.8333, 0.2434], ["C", 0.0, 0.3333, 0.2434], ["H", 0.1667, 0.6667, 0.2677], ["H", 0.3333, 0.0, 0.2677], ["H", 0.1667, 0.1667, 0.2677], ["H", 0.3333, 0.5, 0.2677], ["H", 0.5, 0.8333, 0.2677], ["H", 0.5, 0.3333, 0.2677], ["H", 0.6667, 0.6667, 0.2677], ["H", 0.8333, 0.0, 0.2677], ["H", 0.6667, 0.1667, 0.2677], ["H", 0.8333, 0.5, 0.2677], ["H", 0.0, 0.8333, 0.2677], ["H", 0.0, 0.3333, 0.2677], ["Y", 0.9172, 0.4036, 0.9265], ["Y", 0.6422, 0.3404, 0.8151], ["O", 0.6516, 0.3318, 0.6599], ["O", 0.4252, 0.951, 0.7659], ["Sc", 0.4566, 0.4513, 0.8715], ["O", 0.4939, 0.495, 0.6621], ["O", 0.3822, 0.444, 0.7859], ["O", 0.7612, 0.3175, 0.7747], ["Sc", 0.8203, 0.0108, 0.9342], ["Sc", 0.3669, 0.9195, 0.6917], ["Sc", 0.8183, 0.5968, 0.8722], ["O", 0.4652, 0.2436, 0.7793], ["Y", 0.8116, 0.7815, 0.6973], ["Sc", 0.1201, 0.3128, 0.8754], ["Sc", 0.546, 0.1639, 0.7478], ["O", 0.6282, 0.4902, 0.8964], ["O", 0.0538, 0.2481, 0.7255], ["O", 0.911, 0.7915, 0.8491], ["Y", 0.1526, 0.1415, 0.6921], ["O", 0.0989, 0.9825, 0.7265], ["O", 0.331, 0.1751, 0.6602], ["O", 0.6606, 0.8364, 0.9608], ["O", 0.7189, 0.2571, 0.8995], ["O", 0.8464, 0.4994, 0.8375], ["Sc", 0.8782, 0.2448, 0.7532], ["O", 0.5942, 0.6354, 0.8443], ["O", 0.4641, 0.6575, 0.9058], ["O", 0.9828, 0.1409, 0.9043], ["O", 0.4542, 0.787, 0.8493], ["O", 0.5049, 0.0097, 0.9612], ["O", 0.6812, 0.3448, 0.9616], ["O", 0.3089, 0.5567, 0.7276], ["Sc", 0.7384, 0.139, 0.8662], ["O", 0.5022, 0.843, 0.7103], ["O", 0.7003, 0.5524, 0.7824], ["O", 0.794, 0.975, 0.8467], ["O", 0.8228, 0.1777, 0.6624], ["O", 0.4827, 0.502, 0.9617], ["O", 0.1698, 0.3238, 0.962], ["Sc", 0.5304, 0.4641, 0.7524], ["O", 0.8251, 0.9673, 0.718], ["Y", 0.1611, 0.8656, 0.7567], ["Sc", 0.8459, 0.5303, 0.7558], ["Sc", 0.4092, 0.7553, 0.7532], ["O", 0.9471, 0.4481, 0.7205], ["O", 0.8392, 0.0696, 0.7792], ["O", 0.9193, 0.6977, 0.727], ["Y", 0.133, 0.4453, 0.6948], ["O", 0.5227, 0.9999, 0.66], ["O", 0.985, 0.4812, 0.661], ["Y", 0.6763, 0.6431, 0.935], ["Y", 0.5373, 0.1934, 0.9313], ["O", 0.2395, 0.973, 0.8088], ["O", 0.4191, 0.1055, 0.7113], ["Sc", 0.1118, 0.7971, 0.9235], ["O", 0.2923, 0.3298, 0.904], ["O", 0.2678, 0.4869, 0.8495], ["O", 0.0473, 0.354, 0.7843], ["Sc", 0.053, 0.794, 0.8204], ["Y", 0.0526, 0.5081, 0.8175], ["Sc", 0.4717, 0.6458, 0.6921], ["Sc", 0.9739, 0.9739, 0.8752], ["O", 0.0199, 0.5181, 0.9646], ["O", 0.22, 0.7656, 0.7209], ["O", 0.1354, 0.1687, 0.7816], ["O", 0.4476, 0.3129, 0.8412], ["O", 0.6068, 0.629, 0.7202], ["O", 0.8544, 0.6638, 0.6608], ["Sc", 0.1655, 0.1477, 0.934], ["O", 0.3523, 0.3303, 0.7213], ["O", 0.9488, 0.6115, 0.9049], ["O", 0.1753, 0.8479, 0.9641], ["O", 0.1392, 0.4765, 0.9044], ["O", 0.7125, 0.1594, 0.7204], ["O", 0.1568, 0.3162, 0.6606], ["Sc", 0.4117, 0.6084, 0.8146], ["O", 0.836, 0.1759, 0.9606], ["O", 0.1244, 0.9789, 0.9054], ["O", 0.9874, 0.9805, 0.6616], ["Sc", 0.9739, 0.1618, 0.8142], ["O", 0.5589, 0.7573, 0.784], ["Sc", 0.4892, 0.3219, 0.6901], ["O", 0.9598, 0.8712, 0.7851], ["Sc", 0.2936, 0.1911, 0.8099], ["O", 0.6419, 0.9707, 0.9037], ["O", 0.5992, 0.1233, 0.8348], ["O", 0.3029, 0.814, 0.9085], ["Sc", 0.2742, 0.6672, 0.8762], ["O", 0.3108, 0.6405, 0.6626], ["Sc", 0.6927, 0.9992, 0.6915], ["Y", 0.0324, 0.6711, 0.6903], ["O", 0.6475, 0.382, 0.7238], ["O", 0.3392, 0.17, 0.9601], ["Sc", 0.9681, 0.0169, 0.7539], ["O", 0.6578, 0.8159, 0.663], ["O", 0.2852, 0.6697, 0.793], ["O", 0.0198, 0.6526, 0.7848], ["O", 0.947, 0.2866, 0.8473], ["Sc", 0.3029, 0.4916, 0.9352], ["Sc", 0.628, 0.8097, 0.8738], ["Sc", 0.4691, 0.8358, 0.9339], ["O", 0.3397, 0.667, 0.9627], ["Sc", 0.7843, 0.3235, 0.6905], ["O", 0.7964, 0.8308, 0.9031], ["Sc", 0.2142, 0.3625, 0.7578], ["Y", 0.4128, 0.9176, 0.8167], ["O", 0.1637, 0.7161, 0.8452], ["Y", 0.747, 0.7765, 0.806], ["O", 0.9912, 0.0122, 0.9615], ["O", 0.1898, 0.8446, 0.6608], ["O", 0.1128, 0.147, 0.8452], ["O", 0.8471, 0.6766, 0.9631]]}, "definitions": "The barrier for holes is the channel's valence edge less the insulator's, and that for electrons is the insulator's conduction edge less the channel's. By our own rule, the glass's valence edge passes over one filled level for every 20 anions, which in oxides usually puts it 0.2 to 0.7 eV under the highest, and with nitrogen can put it further. Its conduction edge passes over up to as many empty levels that are spread over fewer than ten atoms.", "run_times": ["r²SCAN and HSE06 on the channel's crystal (8 atoms): 8 s on 16 vCPUs (Intel Xeon).", "melt, quench and vibrations of the glass with PET-MAD, 6 runs (100 atoms): 2,417 to 2,823 s each on 4 vCPUs (AMD EPYC).", "r²SCAN relaxation of the glass in the DFT code, 6 runs (100 atoms): 148 to 355 s each on 16 vCPUs (AMD EPYC, Intel Xeon).", "levels of the glass in the DFT code, once with HSE06 and twice with dielectric-dependent PBE0, 6 runs (100 atoms): 226 to 537 s each on 16 vCPUs (AMD EPYC, Intel Xeon).", "melt and quench of the insulator on the channel with PET-MAD, 10 runs (280 atoms): 1,097 to 1,661 s each on 16 vCPUs (AMD EPYC).", "r²SCAN relaxation of the stack in the DFT code, 10 runs (376 atoms): 222 to 621 s each on 16 vCPUs (AMD EPYC, Intel Xeon)."]}